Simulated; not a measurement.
{"subject": "Segregation of Ti to the coincidence interface of Mo(110) with Ta-terminated WC-type TaN(0001)", "series": ["Guests at the coincidence interface of Mo(110) with Ta-terminated WC-type TaN(0001), in which the guest changes", "Ti at the interfaces of Mo (bcc), in which the other material or the faces that meet changes"], "method": "Plane-wave PAW r²SCAN, at a cutoff of 510 eV, with no spin–orbit coupling, zero-point energy or entropy. The periodic cell has 188 sites and one guest for every 1.05 nm² of the interface, 7.7 Å from its images. Its size is fixed, and its second interface, whose atoms are held, is 13.5 Å away across the Mo. The learned potential PET-MAD proposed forms at the interface from 45 starts. r²SCAN relaxed 11 of those forms, mostly the likeliest to be lowest. The perfect crystal, in a cell of 128 sites, was searched likewise. The starts had the guest both on sites and in holes, and an atom that it replaces goes to the perfect crystal. A guest beside a vacancy wasn't tried, and a large one may lie lower there. Nor was it tried on the sites of the TaN or inside that, where it may lie lower. Relaxations ran to 0.015 eV/Å, looser than the program's default, on 3 k-points with a Gaussian smearing of 0.25 eV. Each energy is a single point on 23 k-points, at a smearing of 0.15 eV, with a search for lower electronic states, extrapolated to no smearing. In those the program solves a few k-points and interpolates to the rest, which isn't its default, and the search's trials take a coarser mesh. The other cells' meshes are about as dense. The other methods are such single points on r²SCAN's lowest structures, scaled to their own volume of Mo: PBEsol (480 eV, lengths × 0.9932) and RPBE (480 eV, lengths × 1.008). Neighbours are an element's atoms up to 1.25 times as far as its nearest. A segregation energy is a form's energy less that of the guest's lowest form in the perfect crystal, so a negative one means that the interface binds it. Whether the guest would dissolve or precipitate isn't tested.", "known_errors": "In our tests on 6 cases at interfaces, twice the area moved the lowest segregation energy by 0.04 eV on average (8% of the mean size, and at most 0.11 eV), and the change in the work of separation by 0.07 eV on average (8% of the mean size, and at most 0.18 eV). Harder searches on other potentials found a form over 0.05 eV lower, in the bulk or at the interface, in none of 20 random cases, and on the faces in 4 of 20. None of those tests had a compound wire or SiO2. ", "lab_check": "Too few measurements could be compared to pass or fail our segregation energies at interfaces. Against the only one, a loosely measured enthalpy at Al's interface with Al₂O₃, r²SCAN bound the guest too weakly, by 57% of the measured size.", "clean_interface": {"method": "r²SCAN", "surface_cells_of_wire_and_partner": [15, 14], "angle_between_their_shortest_lattice_vectors_deg": 0.4, "wire_strain_percent": 0, "partner_principal_strains_percent": [1.4, -0.7], "wire_thickness_A": 13.5, "partner_thickness_A": 11.0, "wire_atoms_in_a_full_layer": 15, "wire_atoms_added_at_the_interface": 0, "wires_outer_layers": [{"atoms": 15, "spacing_from_the_partners_first_layer_A": 2.37}], "pairs_across_the_interface": {"Mo-N": {"shortest_A": 3.87}, "Mo-Ta": {"shortest_A": 2.72, "within_3.89_A": {"pairs_per_nm2": 53.2, "mean_A": 3.09}}}, "work_of_separation_J_m2": 5.8, "work_of_parting_one_layer_within_the_wire_J_m2": 6.04, "found_by": "learned potentials' searches over translations and the number of the wire's atoms, with the lowest forms relaxed in r²SCAN. The orientation and termination were chosen, and the interface was kept sharp."}, "in_the_perfect_crystal": [{"form": "in place of Mo", "r²SCAN": {"site_without_the_guest": {"neighbours": "14 Mo at a mean 2.91 Å", "Voronoi_volume_A3": 15.6}, "guest_to_neighbours_A": {"Mo": [2.74, 2.74, 2.74, 2.74, 2.74, 2.74, 2.74, 2.74, 3.14, 3.14, 3.14, 3.14, 3.14, 3.14]}, "guest_Voronoi_volume_A3": 15.8, "largest_move_of_the_host_A": 0.01, "guest_Bader_charge_e": 1.21, "guest_Hirshfeld_moment_muB": 0.0}, "PBEsol": {"guest_Hirshfeld_moment_muB": 0.0}, "RPBE": {"guest_Hirshfeld_moment_muB": 0.0}}], "at_the_interface": [{"form": "in place of Mo, 3.4 Å from the plane (the tightest site)", "such_places_per_nm2": 0.95, "r²SCAN": {"site_without_the_guest": {"neighbours": "14 Mo at a mean 2.91 Å", "Voronoi_volume_A3": 15.6}, "guest_to_neighbours_A": {"Mo": [2.67, 2.74, 2.75, 2.75, 2.75, 2.75, 2.76, 2.77, 3.12, 3.13, 3.14, 3.15, 3.15, 3.16]}, "guest_Voronoi_volume_A3": 15.8, "largest_move_of_the_host_A": 0.02, "guest_Bader_charge_e": 1.21, "guest_Hirshfeld_moment_muB": 0.0, "segregation_energy_eV": 0.12}, "PBEsol": {"guest_Hirshfeld_moment_muB": 0.0}, "RPBE": {"guest_Hirshfeld_moment_muB": 0.0}}, {"form": "in place of Mo, 3.4 Å from the plane", "such_places_per_nm2": 0.95, "r²SCAN": {"site_without_the_guest": {"neighbours": "14 Mo at a mean 2.91 Å", "Voronoi_volume_A3": 15.6}, "guest_to_neighbours_A": {"Mo": [2.66, 2.74, 2.74, 2.75, 2.75, 2.75, 2.76, 2.78, 3.1, 3.13, 3.14, 3.14, 3.15, 3.15]}, "guest_Voronoi_volume_A3": 15.8, "largest_move_of_the_host_A": 0.03, "guest_Bader_charge_e": 1.21, "guest_Hirshfeld_moment_muB": 0.0, "segregation_energy_eV": 0.12}}, {"form": "in place of Mo, 3.4 Å from the plane", "such_places_per_nm2": 0.95, "r²SCAN": {"site_without_the_guest": {"neighbours": "14 Mo at a mean 2.91 Å", "Voronoi_volume_A3": 15.7}, "guest_to_neighbours_A": {"Mo": [2.69, 2.74, 2.75, 2.75, 2.75, 2.75, 2.76, 2.76, 3.12, 3.13, 3.15, 3.16, 3.16, 3.17]}, "guest_Voronoi_volume_A3": 15.8, "largest_move_of_the_host_A": 0.03, "guest_Bader_charge_e": 1.21, "guest_Hirshfeld_moment_muB": 0.0, "segregation_energy_eV": 0.13}}, {"form": "in place of Mo, 3.4 Å from the plane", "such_places_per_nm2": 0.95, "r²SCAN": {"site_without_the_guest": {"neighbours": "14 Mo at a mean 2.91 Å", "Voronoi_volume_A3": 15.6}, "guest_to_neighbours_A": {"Mo": [2.67, 2.74, 2.74, 2.75, 2.75, 2.75, 2.76, 2.78, 3.11, 3.12, 3.14, 3.14, 3.15, 3.15]}, "guest_Voronoi_volume_A3": 15.7, "largest_move_of_the_host_A": 0.02, "guest_Bader_charge_e": 1.21, "guest_Hirshfeld_moment_muB": 0.0, "segregation_energy_eV": 0.13}}, {"form": "in place of Mo, 3.4 Å from the plane", "such_places_per_nm2": 0.95, "r²SCAN": {"site_without_the_guest": {"neighbours": "14 Mo at a mean 2.91 Å", "Voronoi_volume_A3": 15.6}, "guest_to_neighbours_A": {"Mo": [2.69, 2.73, 2.74, 2.75, 2.75, 2.75, 2.76, 2.76, 3.12, 3.13, 3.14, 3.15, 3.16, 3.16]}, "guest_Voronoi_volume_A3": 15.8, "largest_move_of_the_host_A": 0.02, "guest_Bader_charge_e": 1.21, "guest_Hirshfeld_moment_muB": 0.0, "segregation_energy_eV": 0.13}}, {"form": "in place of Mo, 3.4 Å from the plane", "such_places_per_nm2": 0.95, "r²SCAN": {"site_without_the_guest": {"neighbours": "14 Mo at a mean 2.92 Å", "Voronoi_volume_A3": 15.7}, "guest_to_neighbours_A": {"Mo": [2.71, 2.73, 2.73, 2.74, 2.75, 2.75, 2.76, 2.77, 3.12, 3.12, 3.16, 3.16, 3.17, 3.17]}, "guest_Voronoi_volume_A3": 15.8, "largest_move_of_the_host_A": 0.02, "guest_Bader_charge_e": 1.2, "guest_Hirshfeld_moment_muB": 0.0, "segregation_energy_eV": 0.14}}, {"form": "in place of Mo, 1.2 Å from the plane (the roomiest site)", "such_places_per_nm2": 0.95, "r²SCAN": {"site_without_the_guest": {"neighbours": "10 Mo at a mean 2.92 Å and 4 Ta at a mean 3.14 Å", "Voronoi_volume_A3": 16.6}, "guest_to_neighbours_A": {"Mo": [2.73, 2.75, 2.75, 2.75, 2.77, 2.78, 3.13, 3.15, 3.19, 3.21], "Ta": [2.82, 2.87, 3.38]}, "guest_Voronoi_volume_A3": 16.8, "largest_move_of_the_host_A": 0.08, "guest_Bader_charge_e": 1.18, "guest_Hirshfeld_moment_muB": 0.0, "segregation_energy_eV": 0.28}}], "lowest_form": {"segregation_energy_eV": {"r²SCAN": 0.12, "PBEsol": 0.12, "RPBE": 0.12}, "agreement": "The methods agree on the sign. In r²SCAN, PBEsol and RPBE the guest prefers the bulk. They span 0.00 eV, or 0% of the largest."}, "cohesion": {"method": "The cell is parted between its two materials by 13 Å of vacuum, with a dipole correction, and relaxed. The change in the work of separation is the guest's energy on the faces less that in its lowest form at the interface (Rice and Wang's measure), so a positive one strengthens it and a negative one embrittles it. This is ideal brittle parting, with no plasticity, and it matters only as far as the guest gathers there. r²SCAN relaxed 4 of the potential's forms on the faces. The two materials stay joined at the cell's second interface.", "lab_check": "This sort missed its lab check, of the sign of a guest's effect on adhesion. With the guest in the lowest form that counted on either face, r²SCAN (in some cases r²SCAN+rVV10) had the right sign in 12 of 13 cases where it lowers a measured adhesion, and in 6 of 11 where it raises one (3 of 11 before we found values on oxides' faces unsound, and stopped counting them). With the guest kept on the wire's face those were 9 of 13 and 9 of 11. Most of the measurements are loose, and a bare face can be far more reactive than a real one.", "doubts": ["Some of these results are doubtful; see the notes after them."], "with_the_guest_on_the_face_of_the_wire": {"form": "in place of Mo, in the outermost plane of the face of Mo", "r²SCAN": {"site_without_the_guest": {"neighbours": "10 Mo at a mean 2.87 Å"}, "guest_to_neighbours_A": {"Mo": [2.73, 2.74, 2.77, 2.77, 2.77, 2.77, 3.13, 3.13, 3.14, 3.14]}, "largest_move_of_the_host_A": 0.05, "guest_Bader_charge_e": 1.06, "guest_Hirshfeld_moment_muB": 0.0, "change_in_work_function_eV": -0.01, "segregation_energy_eV": -0.1}, "PBEsol": {"guest_Hirshfeld_moment_muB": 0.0}, "RPBE": {"guest_Hirshfeld_moment_muB": 0.0}, "change_in_work_of_separation_eV_per_guest": {"r²SCAN": -0.22, "PBEsol": -0.22, "RPBE": -0.2}, "at_this_coverage": {"r²SCAN": {"J_m2": -0.03, "percent_of_the_clean_work": -0.6}}, "agreement": "The methods agree on the sign. In r²SCAN, PBEsol and RPBE it lowers the work of separation of the interface. They span 0.02 eV, or 9% of the largest."}, "with_the_guest_on_the_face_of_the_other_material": {"form": "added, 2.1 Å beyond the outermost plane of the face of TaN", "r²SCAN": {"guest_to_neighbours_A": {"Ta": [2.71, 2.72, 2.73]}, "largest_move_of_the_host_A": 0.04, "guest_Bader_charge_e": 0.51, "guest_Hirshfeld_moment_muB": 1.72, "change_in_work_function_eV": -0.94, "segregation_energy_eV": 0.5}, "PBEsol": {"guest_Hirshfeld_moment_muB": 1.55}, "RPBE": {"guest_Hirshfeld_moment_muB": 1.6}, "change_in_work_of_separation_eV_per_guest": {"r²SCAN": 0.38, "PBEsol": 0.96, "RPBE": 0.6}, "at_this_coverage": {"r²SCAN": {"J_m2": 0.06, "percent_of_the_clean_work": 1.0}}, "agreement": "The methods agree on the sign. In r²SCAN, PBEsol and RPBE it raises the work of this parting, which isn't the easiest. They span 0.58 eV, or 60% of the largest."}, "notes_on_the_results": {"doubts": ["In r²SCAN, on the faces, the cell without the guest is magnetic, which may be an artefact."]}}, "structure": {"about": "The lowest form at the interface, relaxed in r²SCAN, in Å, from the guest outwards. The interface is normal to z.", "cell": [[0.0, 7.718, 0.0], [-13.643, 0.0, 0.0], [-0.869, -1.413, 24.556]], "atoms": "Ti 0.00 0.00 0.00; Mo -0.93 -1.19 2.21; Mo 2.74 -0.03 0.00; Mo -0.91 2.59 -0.02; Mo 0.92 -2.59 0.00; Mo 0.91 1.28 -2.26; Mo -2.75 0.00 -0.05; Mo -0.91 -1.30 -2.26; Mo 0.91 1.34 2.25; Mo -1.80 1.36 2.16; Mo 1.81 2.55 0.01; Mo -1.81 -2.56 -0.03; Mo -1.81 1.27 -2.25; Mo 1.82 -1.28 2.24; Mo 1.81 -1.30 -2.24; Mo -0.01 -3.77 2.23; Mo -3.64 -1.30 2.17; Mo 3.65 1.19 2.23; Mo 3.63 1.27 -2.25; Mo 0.00 3.85 -2.25; Mo -3.65 2.57 -0.07; Mo 3.63 -2.61 -0.01; Mo -3.64 -1.31 -2.27; Mo 0.01 -0.01 -4.49; Ta -0.10 0.29 4.56; Mo -2.73 -3.82 2.15; Mo 4.54 2.54 -0.03; Mo -4.56 1.25 2.20; Mo 2.72 3.84 -2.25; Mo -2.73 3.84 -2.27; Mo 4.53 -1.32 -2.26; Ta 0.87 -2.42 4.56; Mo -0.90 2.56 -4.49; Mo -4.56 -2.60 -0.08; Mo -4.56 1.27 -2.27; Mo -2.73 -0.01 -4.48; Mo 4.56 -1.41 2.21; Mo 0.92 -2.58 -4.50; Mo 2.72 -0.02 -4.51; Mo 2.75 -3.91 2.24; Ta 2.79 -0.10 4.57; Ta -2.06 -1.93 4.56; Mo 5.43 -0.05 -0.04; Mo -5.45 -0.03 -0.08; Mo -1.81 -2.59 -4.48; Mo 1.82 2.56 -4.49; Ta 1.83 2.59 4.56; Ta -3.05 0.87 4.57; Ta -1.08 3.02 4.56; N 1.18 -0.72 6.04; N -1.75 -0.20 6.02; Mo -3.64 2.56 -4.48; Mo 3.62 -2.59 -4.51; N 0.20 2.02 6.03; Ta 3.76 -2.80 4.57; N -0.77 -2.96 6.02; Mo 6.35 1.17 2.13; Mo -6.37 2.53 -0.06; Mo 6.35 1.26 -2.27; Mo -6.39 -1.36 2.13; Mo 6.36 -2.62 -0.05; Mo 4.53 2.55 -4.51; Mo -0.91 -1.28 -6.71; Ta -5.02 -1.20 4.58; Mo -4.56 -2.59 -4.48; Mo -6.39 -1.31 -2.27; Mo 0.92 1.29 -6.73; Ta 4.73 2.21 4.56; Mo 5.46 3.73 2.17; N 3.12 1.55 6.05; Mo 5.44 3.83 -2.27; Mo -1.82 1.28 -6.69; Mo -5.47 3.84 -2.27; Mo 5.44 -0.03 -4.51; Mo -5.47 -3.91 2.17; Mo -5.47 -0.02 -4.49; N -2.73 2.58 6.02; Mo 1.82 -1.28 -6.75; N 2.15 -3.44 6.05; Ta -4.04 -4.02 4.58; Ta 5.70 -0.52 4.57; N 4.10 -1.18 6.05; N -3.71 -2.35 6.03; Ta -0.13 0.39 7.46; N -4.69 0.45 6.05; Mo -3.64 -1.31 -6.68; Ta -5.99 1.62 4.58; Mo 0.01 3.86 -6.72; Mo 3.63 1.27 -6.76; Ta 0.84 -2.36 7.46; Ta -2.08 -1.82 7.45; Ta 2.79 -0.12 7.46; Ta 1.82 2.62 7.46; Ta -3.06 0.95 7.46; Ta -1.11 3.14 7.46; Mo -2.73 3.85 -6.68; Mo -4.55 1.25 -6.69; Mo 6.35 -2.60 -4.50; Mo -6.38 2.55 -4.50; Mo 2.73 3.85 -6.76; Mo 4.54 -1.31 -6.76; N 6.03 1.05 6.05; N 5.06 -3.92 6.05; Ta 3.76 -2.86 7.46; N -5.67 3.23 6.05; Mo 0.00 0.09 -8.93; Ta -6.97 -3.30 4.57; N 1.17 -0.70 8.91; Ta -5.01 -1.21 7.46; N -1.76 -0.16 8.90; Ta 4.74 2.11 7.46; N 0.19 2.05 8.90; N -6.64 -1.71 6.05; Mo -0.90 2.63 -8.90; Mo 6.35 1.25 -6.73; Mo 0.90 -2.48 -8.96; Mo -2.74 -0.03 -8.94; Mo -6.38 -1.33 -6.71; Ta -4.03 -3.99 7.46; Mo 2.73 0.03 -8.99; N -0.78 -2.92 8.90; Ta 5.71 -0.64 7.46; Mo -5.46 3.82 -6.70; Mo -1.82 -2.57 -8.92; Mo 5.44 3.82 -6.74; Mo 1.81 2.65 -8.98; N 3.12 1.53 8.91; N -2.73 2.61 8.90; Ta -5.98 1.56 7.46; N 2.14 -3.44 8.91; N 4.09 -1.21 8.91; N -3.71 -2.34 8.90; Mo -3.65 2.53 -8.94; Mo 3.65 -2.59 -9.00; N -4.68 0.44 8.90; Mo -4.57 -2.64 -8.90; Ta -0.13 0.38 10.35; Mo 4.56 2.51 -8.99; Mo -5.48 -0.10 -8.89; Mo 5.47 -0.11 -8.98; Ta 0.84 -2.37 10.35; Ta -2.08 -1.81 10.35; Ta 2.79 -0.13 10.35; Ta -6.96 -3.40 7.46; N 6.04 1.01 8.90; Ta 1.82 2.61 10.35; Ta -3.06 0.96 10.35; Ta -1.11 3.14 10.35; N 5.06 -3.95 8.90; N -5.66 3.21 8.90; Mo -6.37 2.45 -8.91; N -6.63 -1.75 8.90; Mo 6.38 -2.70 -8.95; Ta 3.76 -2.87 10.35; Ta -1.21 -0.49 -11.32; Ta 0.76 1.68 -11.31; Ta 1.74 -1.05 -11.31; Ta -5.01 -1.21 10.34; Ta 4.74 2.11 10.35; Ta -2.19 2.32 -11.33; Ta -4.03 -3.98 10.34; Ta 5.71 -0.64 10.35; N 1.18 -0.73 11.78; N -1.75 -0.19 11.79; N 0.20 2.01 11.78; Ta 3.67 1.27 -11.31; Ta -3.17 -2.57 -11.33; Ta -5.98 1.56 10.34; Ta -4.15 0.25 -11.34; Ta -0.22 4.44 -11.31; N -0.78 -2.96 11.79; N 3.13 1.53 11.76; Ta 2.71 3.97 -11.31; Ta 4.63 -1.42 -11.31; N -2.74 2.59 11.78; N 2.15 -3.46 11.77; N 4.10 -1.20 11.76; N -3.72 -2.33 11.76; N -4.70 0.46 11.76; Ta -5.12 3.06 -11.33; Ta -6.96 -3.40 10.34; Ta -6.10 -1.88 -11.32; Ta 6.57 0.87 -11.31; Ta 5.60 3.60 -11.31; N 6.04 1.04 11.76; N 5.07 -3.93 11.76; N -6.64 -1.71 11.75; N -5.67 -4.48 11.75"}, "run_times": ["relaxations with the learned potential PET-MAD, which propose the guest's sites, 3 runs (128 to 188 atoms): 99 to 158 s each on 16 vCPUs (AMD EPYC, Intel Xeon).", "r²SCAN relaxation, 4 runs (128 to 129 atoms): 151 to 854 s each on 8 vCPUs (AMD EPYC).", "r²SCAN single point, with a search for lower electronic states, in the DFT code, 2 runs (128 to 188 atoms): 35 to 348 s each on one H200.", "r²SCAN single point, with a search for lower electronic states, in the DFT code, 9 runs (128 to 188 atoms): 604 to 1,802 s each on 16 vCPUs (AMD EPYC, Intel Xeon).", "PBEsol stresses of the perfect crystal, for its lattice, in the DFT code (1 atoms): 5 s on 16 vCPUs (AMD EPYC).", "PBEsol single point, with a search for lower electronic states, in the DFT code, 3 runs (128 to 188 atoms): 31 to 40 s each on one H200.", "PBEsol single point, with a search for lower electronic states, in the DFT code, 2 runs (128 to 188 atoms): 269 to 884 s each on 16 vCPUs (AMD EPYC, Intel Xeon).", "RPBE stresses of the perfect crystal, for its lattice, in the DFT code (1 atoms): 4 s on 16 vCPUs (AMD EPYC).", "RPBE single point, with a search for lower electronic states, in the DFT code, 3 runs (128 to 188 atoms): 30 to 45 s each on one H200.", "RPBE single point, with a search for lower electronic states, in the DFT code, 2 runs (128 to 188 atoms): 164 to 844 s each on 16 vCPUs (AMD EPYC, Intel Xeon).", "r²SCAN relaxation, 19 runs (188 to 189 atoms): 280 to 4,032 s each on 16 vCPUs (AMD EPYC, Intel Xeon).", "r²SCAN single point, with a search for lower electronic states, in the DFT code, in which at least one calculation stopped for want of memory, 2 runs: 758 to 809 s each on 32 vCPUs (AMD EPYC 9755).", "r²SCAN single point, with a search for lower electronic states, in the DFT code, 3 runs (188 to 189 atoms): 147 to 400 s each on one H100.", "r²SCAN single point, with a search for lower electronic states, in the DFT code (188 atoms): 3,528 s on 32 vCPUs (Intel Xeon).", "r²SCAN relaxation (189 atoms): 74 s on one H100.", "PBEsol single point, with a search for lower electronic states, in the DFT code, 3 runs (188 to 189 atoms): 45 to 52 s each on one H100.", "RPBE single point, with a search for lower electronic states, in the DFT code, 3 runs (188 to 189 atoms): 46 to 71 s each on one H100."]}